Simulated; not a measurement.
{"series": "F going under Mo(111)", "what_changes": "the coverage", "about": "These values are gathered from the members' own records, and the series may have further members that aren't given here. A pair of members is compared in the methods that have both. The methods disagree on it if two put it in opposite orders, each by more than any stated margin, and it's otherwise too close to tell if one is within that margin. Signs are counted likewise. A percentage is null where the mean size is within the margin. Agreement between methods doesn't show that they're right.", "quantities": [{"quantity": "the shallow state's energy over that on the face, in eV", "methods_and_checks": ["Plane-wave PAW DFT in VASP 6.6.1, with its usual datasets at 450 eV. rev-vdW-DF2 made the structures, from the proposals of the learned potential PET-MAD. RPBE, BEEF-vdW and r²SCAN+rVV10 are single points on those, with all lengths scaled to each one's own lattice. The face is an ideal one, in a small cell with no other defect, and energies are electronic unless they say otherwise. The shallow zone is the first 2 to 3 Å under the face, and the deep one the next as many. The values are for one atom going under, while any others stay on the face. Our check against measurements, mostly quoted ones, had only lone atoms in pure metals, with no halogen and only two on a lattice site. It added the interstitials' zero-point energies. For the deepest H's energy against the enthalpy of solution in the bulk, in 14 cases (H), rev-vdW-DF2 was off by a mean 0.11 eV (24% of their mean size), and by 21% in the changes between them, which met our mark. The first figure is 42% in RPBE, 52% in BEEF-vdW and 23% in r²SCAN+rVV10. For the face's state against the deepest, beside the enthalpy of segregation, in 15 cases (C, S, Si and H), rev-vdW-DF2 was off by a mean 0.29 eV (23% of their mean size), and by 56% in the changes between them, which missed our mark. The first figure is 25% in RPBE, 25% in BEEF-vdW and 30% in r²SCAN+rVV10. Those on a lattice site were off by 0.70 eV (50%) and 0.75 eV (79%), against measurements that we had marked beforehand as weak. For the barriers against measured ones, most of which are of diffusion in the bulk and were set beside the inner hop's, in 15 cases (C, H, N and O), rev-vdW-DF2 was off by a mean 0.24 eV (18% of their mean size), and by 34% in the changes between them, which missed our mark. The first figure is 17% in RPBE, 19% in BEEF-vdW and 19% in r²SCAN+rVV10."], "members": [{"member": "1.9 on each nm²", "rev-vdW-DF2": 4.93, "RPBE": 5.14, "BEEF-vdW": 5.12, "r²SCAN+rVV10": 5.08}, {"member": "5.8 on each nm²", "note": "The state on the face isn't the lowest that was found. A structure with a further guest on another site lies 0.16 eV lower, in rev-vdW-DF2 on the structures' mesh, and such structures weren't sought for themselves. The top before the shallow state may be too high, as another route couldn't be settled in DFT. Its proposed saddle didn't converge.", "rev-vdW-DF2": 5.32, "RPBE": 5.62, "BEEF-vdW": 5.49, "r²SCAN+rVV10": 5.57}, {"member": "9.7 on each nm²", "note": "The shallow state isn't the lowest that was found. A structure with a further guest on another site lies 0.31 eV lower, in rev-vdW-DF2 on the structures' mesh, and such structures weren't sought for themselves. The deep state isn't the lowest that was found. A structure with a further guest on another site lies 0.13 eV lower, in rev-vdW-DF2 on the structures' mesh, and such structures weren't sought for themselves.", "rev-vdW-DF2": 4.75, "RPBE": 4.88, "BEEF-vdW": 4.83, "r²SCAN+rVV10": 4.83}], "agreement": {"margin": 0.05, "all methods": {"on_each_member's_sign": {"agree": 3, "disagree": 0}, "on_each_pair's_order": {"agree": 3, "disagree": 0}}, "RPBE against rev-vdW-DF2": {"on_each_member's_sign": {"agree": 3, "disagree": 0}, "on_each_pair's_order": {"agree": 3, "disagree": 0}, "mean_difference": 0.213, "mean_absolute_difference_as_percent_of_the_mean_size": 4.3, "mean_absolute_difference_in_changes_between_members_as_percent_of_their_mean_size": 29.8}, "BEEF-vdW against rev-vdW-DF2": {"on_each_member's_sign": {"agree": 3, "disagree": 0}, "on_each_pair's_order": {"agree": 3, "disagree": 0}, "mean_difference": 0.147, "mean_absolute_difference_as_percent_of_the_mean_size": 2.9, "mean_absolute_difference_in_changes_between_members_as_percent_of_their_mean_size": 19.3}, "r²SCAN+rVV10 against rev-vdW-DF2": {"on_each_member's_sign": {"agree": 3, "disagree": 0}, "on_each_pair's_order": {"agree": 3, "disagree": 0}, "mean_difference": 0.16, "mean_absolute_difference_as_percent_of_the_mean_size": 3.2, "mean_absolute_difference_in_changes_between_members_as_percent_of_their_mean_size": 29.8}}}, {"quantity": "the deep state's energy over that on the face, in eV", "methods_and_checks": ["Plane-wave PAW DFT in VASP 6.6.1, with its usual datasets at 450 eV. rev-vdW-DF2 made the structures, from the proposals of the learned potential PET-MAD. RPBE, BEEF-vdW and r²SCAN+rVV10 are single points on those, with all lengths scaled to each one's own lattice. The face is an ideal one, in a small cell with no other defect, and energies are electronic unless they say otherwise. The shallow zone is the first 2 to 3 Å under the face, and the deep one the next as many. The values are for one atom going under, while any others stay on the face. Our check against measurements, mostly quoted ones, had only lone atoms in pure metals, with no halogen and only two on a lattice site. It added the interstitials' zero-point energies. For the deepest H's energy against the enthalpy of solution in the bulk, in 14 cases (H), rev-vdW-DF2 was off by a mean 0.11 eV (24% of their mean size), and by 21% in the changes between them, which met our mark. The first figure is 42% in RPBE, 52% in BEEF-vdW and 23% in r²SCAN+rVV10. For the face's state against the deepest, beside the enthalpy of segregation, in 15 cases (C, S, Si and H), rev-vdW-DF2 was off by a mean 0.29 eV (23% of their mean size), and by 56% in the changes between them, which missed our mark. The first figure is 25% in RPBE, 25% in BEEF-vdW and 30% in r²SCAN+rVV10. Those on a lattice site were off by 0.70 eV (50%) and 0.75 eV (79%), against measurements that we had marked beforehand as weak. For the barriers against measured ones, most of which are of diffusion in the bulk and were set beside the inner hop's, in 15 cases (C, H, N and O), rev-vdW-DF2 was off by a mean 0.24 eV (18% of their mean size), and by 34% in the changes between them, which missed our mark. The first figure is 17% in RPBE, 19% in BEEF-vdW and 19% in r²SCAN+rVV10."], "members": [{"member": "1.9 on each nm²", "rev-vdW-DF2": 5.32, "RPBE": 5.52, "BEEF-vdW": 5.47, "r²SCAN+rVV10": 5.45}, {"member": "5.8 on each nm²", "note": "The state on the face isn't the lowest that was found. A structure with a further guest on another site lies 0.16 eV lower, in rev-vdW-DF2 on the structures' mesh, and such structures weren't sought for themselves. The top before the shallow state may be too high, as another route couldn't be settled in DFT. Its proposed saddle didn't converge.", "rev-vdW-DF2": 5.38, "RPBE": 5.6, "BEEF-vdW": 5.5, "r²SCAN+rVV10": 5.52}, {"member": "9.7 on each nm²", "note": "The shallow state isn't the lowest that was found. A structure with a further guest on another site lies 0.31 eV lower, in rev-vdW-DF2 on the structures' mesh, and such structures weren't sought for themselves. The deep state isn't the lowest that was found. A structure with a further guest on another site lies 0.13 eV lower, in rev-vdW-DF2 on the structures' mesh, and such structures weren't sought for themselves.", "rev-vdW-DF2": 4.93, "RPBE": 5.03, "BEEF-vdW": 4.95, "r²SCAN+rVV10": 5.02}], "agreement": {"margin": 0.05, "all methods": {"on_each_member's_sign": {"agree": 3, "disagree": 0}, "on_each_pair's_order": {"agree": 2, "disagree": 0, "too_close_to_tell": 1}}, "RPBE against rev-vdW-DF2": {"on_each_member's_sign": {"agree": 3, "disagree": 0}, "on_each_pair's_order": {"agree": 3, "disagree": 0}, "mean_difference": 0.173, "mean_absolute_difference_as_percent_of_the_mean_size": 3.3, "mean_absolute_difference_in_changes_between_members_as_percent_of_their_mean_size": 26.7}, "BEEF-vdW against rev-vdW-DF2": {"on_each_member's_sign": {"agree": 3, "disagree": 0}, "on_each_pair's_order": {"agree": 2, "disagree": 0, "too_close_to_tell": 1}, "mean_difference": 0.0967, "mean_absolute_difference_as_percent_of_the_mean_size": 1.9, "mean_absolute_difference_in_changes_between_members_as_percent_of_their_mean_size": 28.9}, "r²SCAN+rVV10 against rev-vdW-DF2": {"on_each_member's_sign": {"agree": 3, "disagree": 0}, "on_each_pair's_order": {"agree": 3, "disagree": 0}, "mean_difference": 0.12, "mean_absolute_difference_as_percent_of_the_mean_size": 2.3, "mean_absolute_difference_in_changes_between_members_as_percent_of_their_mean_size": 11.1}}}, {"quantity": "the barrier from the face to the shallow state, in eV", "methods_and_checks": ["Plane-wave PAW DFT in VASP 6.6.1, with its usual datasets at 450 eV. rev-vdW-DF2 made the structures, from the proposals of the learned potential PET-MAD. RPBE, BEEF-vdW and r²SCAN+rVV10 are single points on those, with all lengths scaled to each one's own lattice. The face is an ideal one, in a small cell with no other defect, and energies are electronic unless they say otherwise. The shallow zone is the first 2 to 3 Å under the face, and the deep one the next as many. The values are for one atom going under, while any others stay on the face. Our check against measurements, mostly quoted ones, had only lone atoms in pure metals, with no halogen and only two on a lattice site. It added the interstitials' zero-point energies. For the deepest H's energy against the enthalpy of solution in the bulk, in 14 cases (H), rev-vdW-DF2 was off by a mean 0.11 eV (24% of their mean size), and by 21% in the changes between them, which met our mark. The first figure is 42% in RPBE, 52% in BEEF-vdW and 23% in r²SCAN+rVV10. For the face's state against the deepest, beside the enthalpy of segregation, in 15 cases (C, S, Si and H), rev-vdW-DF2 was off by a mean 0.29 eV (23% of their mean size), and by 56% in the changes between them, which missed our mark. The first figure is 25% in RPBE, 25% in BEEF-vdW and 30% in r²SCAN+rVV10. Those on a lattice site were off by 0.70 eV (50%) and 0.75 eV (79%), against measurements that we had marked beforehand as weak. For the barriers against measured ones, most of which are of diffusion in the bulk and were set beside the inner hop's, in 15 cases (C, H, N and O), rev-vdW-DF2 was off by a mean 0.24 eV (18% of their mean size), and by 34% in the changes between them, which missed our mark. The first figure is 17% in RPBE, 19% in BEEF-vdW and 19% in r²SCAN+rVV10."], "members": [{"member": "1.9 on each nm²", "rev-vdW-DF2": 5.75, "RPBE": 5.8, "BEEF-vdW": 5.82, "r²SCAN+rVV10": 6.02}, {"member": "5.8 on each nm²", "note": "The state on the face isn't the lowest that was found. A structure with a further guest on another site lies 0.16 eV lower, in rev-vdW-DF2 on the structures' mesh, and such structures weren't sought for themselves. The top before the shallow state may be too high, as another route couldn't be settled in DFT. Its proposed saddle didn't converge.", "rev-vdW-DF2": 5.57, "RPBE": 5.84, "BEEF-vdW": 5.7, "r²SCAN+rVV10": 5.93}], "agreement": {"margin": 0.05, "all methods": {"on_each_member's_sign": {"agree": 2, "disagree": 0}, "on_each_pair's_order": {"agree": 0, "disagree": 0, "too_close_to_tell": 1}}, "RPBE against rev-vdW-DF2": {"on_each_member's_sign": {"agree": 2, "disagree": 0}, "on_each_pair's_order": {"agree": 0, "disagree": 0, "too_close_to_tell": 1}, "mean_difference": 0.16, "mean_absolute_difference_as_percent_of_the_mean_size": 2.8, "mean_absolute_difference_in_changes_between_members_as_percent_of_their_mean_size": 122.2}, "BEEF-vdW against rev-vdW-DF2": {"on_each_member's_sign": {"agree": 2, "disagree": 0}, "on_each_pair's_order": {"agree": 1, "disagree": 0}, "mean_difference": 0.1, "mean_absolute_difference_as_percent_of_the_mean_size": 1.8, "mean_absolute_difference_in_changes_between_members_as_percent_of_their_mean_size": 33.3}, "r²SCAN+rVV10 against rev-vdW-DF2": {"on_each_member's_sign": {"agree": 2, "disagree": 0}, "on_each_pair's_order": {"agree": 1, "disagree": 0}, "mean_difference": 0.315, "mean_absolute_difference_as_percent_of_the_mean_size": 5.6, "mean_absolute_difference_in_changes_between_members_as_percent_of_their_mean_size": 50.0}}}, {"quantity": "the barrier from the shallow state to the deep state, in eV", "methods_and_checks": ["Plane-wave PAW DFT in VASP 6.6.1, with its usual datasets at 450 eV. rev-vdW-DF2 made the structures, from the proposals of the learned potential PET-MAD. RPBE, BEEF-vdW and r²SCAN+rVV10 are single points on those, with all lengths scaled to each one's own lattice. The face is an ideal one, in a small cell with no other defect, and energies are electronic unless they say otherwise. The shallow zone is the first 2 to 3 Å under the face, and the deep one the next as many. The values are for one atom going under, while any others stay on the face. Our check against measurements, mostly quoted ones, had only lone atoms in pure metals, with no halogen and only two on a lattice site. It added the interstitials' zero-point energies. For the deepest H's energy against the enthalpy of solution in the bulk, in 14 cases (H), rev-vdW-DF2 was off by a mean 0.11 eV (24% of their mean size), and by 21% in the changes between them, which met our mark. The first figure is 42% in RPBE, 52% in BEEF-vdW and 23% in r²SCAN+rVV10. For the face's state against the deepest, beside the enthalpy of segregation, in 15 cases (C, S, Si and H), rev-vdW-DF2 was off by a mean 0.29 eV (23% of their mean size), and by 56% in the changes between them, which missed our mark. The first figure is 25% in RPBE, 25% in BEEF-vdW and 30% in r²SCAN+rVV10. Those on a lattice site were off by 0.70 eV (50%) and 0.75 eV (79%), against measurements that we had marked beforehand as weak. For the barriers against measured ones, most of which are of diffusion in the bulk and were set beside the inner hop's, in 15 cases (C, H, N and O), rev-vdW-DF2 was off by a mean 0.24 eV (18% of their mean size), and by 34% in the changes between them, which missed our mark. The first figure is 17% in RPBE, 19% in BEEF-vdW and 19% in r²SCAN+rVV10."], "members": [{"member": "1.9 on each nm²", "rev-vdW-DF2": 0.75, "RPBE": 0.71, "BEEF-vdW": 0.68, "r²SCAN+rVV10": 0.74}, {"member": "5.8 on each nm²", "note": "The state on the face isn't the lowest that was found. A structure with a further guest on another site lies 0.16 eV lower, in rev-vdW-DF2 on the structures' mesh, and such structures weren't sought for themselves. The top before the shallow state may be too high, as another route couldn't be settled in DFT. Its proposed saddle didn't converge.", "rev-vdW-DF2": 0.39, "RPBE": 0.28, "BEEF-vdW": 0.32, "r²SCAN+rVV10": 0.29}, {"member": "9.7 on each nm²", "note": "The shallow state isn't the lowest that was found. A structure with a further guest on another site lies 0.31 eV lower, in rev-vdW-DF2 on the structures' mesh, and such structures weren't sought for themselves. The deep state isn't the lowest that was found. A structure with a further guest on another site lies 0.13 eV lower, in rev-vdW-DF2 on the structures' mesh, and such structures weren't sought for themselves.", "rev-vdW-DF2": 0.43, "RPBE": 0.38, "BEEF-vdW": 0.36, "r²SCAN+rVV10": 0.41}], "agreement": {"margin": 0.05, "all methods": {"on_each_member's_sign": {"agree": 3, "disagree": 0}, "on_each_pair's_order": {"agree": 2, "disagree": 0, "too_close_to_tell": 1}}, "RPBE against rev-vdW-DF2": {"on_each_member's_sign": {"agree": 3, "disagree": 0}, "on_each_pair's_order": {"agree": 2, "disagree": 0, "too_close_to_tell": 1}, "mean_difference": -0.0667, "mean_absolute_difference_as_percent_of_the_mean_size": 12.7, "mean_absolute_difference_in_changes_between_members_as_percent_of_their_mean_size": 19.4}, "BEEF-vdW against rev-vdW-DF2": {"on_each_member's_sign": {"agree": 3, "disagree": 0}, "on_each_pair's_order": {"agree": 2, "disagree": 0, "too_close_to_tell": 1}, "mean_difference": -0.07, "mean_absolute_difference_as_percent_of_the_mean_size": 13.4, "mean_absolute_difference_in_changes_between_members_as_percent_of_their_mean_size": 0.0}, "r²SCAN+rVV10 against rev-vdW-DF2": {"on_each_member's_sign": {"agree": 3, "disagree": 0}, "on_each_pair's_order": {"agree": 2, "disagree": 0, "too_close_to_tell": 1}, "mean_difference": -0.0433, "mean_absolute_difference_as_percent_of_the_mean_size": 8.3, "mean_absolute_difference_in_changes_between_members_as_percent_of_their_mean_size": 25.0}}}]}